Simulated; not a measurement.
{"series": "a molecule that passivates one dangling bond and frees an H atom (at H104, a dangling bond on Ge, backed by three Ge) in a stack of Al₂O₃ on Ge(001), by the molecule", "what_changes": "the molecule", "about": "These values are gathered from the members' own records, and the series may have further members that aren't given here. A pair of members is compared in the methods that have both. The methods disagree on it if two put it in opposite orders, each by more than any stated margin, and it's otherwise too close to tell if one is within that margin. Signs are counted likewise. A percentage is null where the mean size is within the margin. Agreement between methods doesn't show that they're right.", "quantities": [{"quantity": "the barrier from the start, in eV", "methods_and_checks": ["Plane-wave PAW DFT, with waves that fade out about a cutoff of 510 eV and end at 561, the one k-point (¼, ¼, ¼) and 0.01 eV of Gaussian smearing. A learned potential proposed each route, and r²SCAN and HSE06 each relaxed its ends and its elastic band, unless a member's note says otherwise. The other hybrids are single points on HSE06's path, and the other functionals on r²SCAN's. Each member has its own lowest route, so the partner atoms can differ, as well as what the series changes. A route has a start and an end. Each is this route's own local minimum, with the reactants or the products side by side, and their lowest form can lie well under it. A site alone was relaxed once from the clean stack's structure, with no search for lower forms. Against 10 measured activation energies of H₂'s reaction with dangling bonds and of the H's loss, with zero-point terms, HSE06 was 0.35 eV off on average (16% of their size). That missed our marks, but beat predicting no change between like cases. The others' mean misses were: HISS 0.36 eV (17%), r²SCAN 0.39 eV (18%). At the Si and Ge of a channel, its barriers counted from H₂ in the gas were on average 0.33 eV too low (21%), and its energies to free an H atom 0.48 eV too high (18%). Some of the measured barriers count from H₂ dissolved in the oxide, which could move that first error by 0.1 eV (6%) either way. Those are all in Si, SiGe, SiC or SiO₂, and no other material's, passivant's or step's energy was checked. "], "members": [{"member": "H₂O", "note": "In HSE06 and r²SCAN the H that is given off ends bonded to O189, and not as a free atom. In HSE06 and r²SCAN the start lies under 0.03 eV below the top, and so is hardly a minimum.", "HSE06": 0.01, "HISS": 0.02, "LC-ωPBE": 0.01, "r²SCAN": 0.01, "r²SCAN+rVV10": 0.01, "RPBE": 0.01}, {"member": "NH₃", "note": "In r²SCAN the step between the relaxed ends differs from its name, as Ge93–N243 is bonded at both ends. In r²SCAN the H that is given off ends bonded to O206, and not as a free atom. The hybrids' values are single points on r²SCAN's path. In HSE06, HISS, LC-ωPBE, r²SCAN, r²SCAN+rVV10 and RPBE throughout the step a carrier stays in the stack's own bands, or on atoms further from the site, so the reacting atoms have another charge than the cell's, and the energies have no correction.", "HSE06": 1.31, "HISS": 1.38, "LC-ωPBE": 1.17, "r²SCAN": 1.3, "r²SCAN+rVV10": 1.28, "RPBE": 1.17}], "agreement": {"margin": 0.05, "all methods": {"on_each_member's_sign": {"agree": 1, "disagree": 0, "too_close_to_tell": 1}, "on_each_pair's_order": {"agree": 1, "disagree": 0}}, "HISS against HSE06": {"on_each_member's_sign": {"agree": 1, "disagree": 0, "too_close_to_tell": 1}, "on_each_pair's_order": {"agree": 1, "disagree": 0}, "mean_difference": 0.04, "mean_absolute_difference_as_percent_of_the_mean_size": 6.1, "mean_absolute_difference_in_changes_between_members_as_percent_of_their_mean_size": 4.6}, "LC-ωPBE against HSE06": {"on_each_member's_sign": {"agree": 1, "disagree": 0, "too_close_to_tell": 1}, "on_each_pair's_order": {"agree": 1, "disagree": 0}, "mean_difference": -0.07, "mean_absolute_difference_as_percent_of_the_mean_size": 10.6, "mean_absolute_difference_in_changes_between_members_as_percent_of_their_mean_size": 10.8}, "r²SCAN against HSE06": {"on_each_member's_sign": {"agree": 1, "disagree": 0, "too_close_to_tell": 1}, "on_each_pair's_order": {"agree": 1, "disagree": 0}, "mean_difference": -0.005, "mean_absolute_difference_as_percent_of_the_mean_size": 0.8, "mean_absolute_difference_in_changes_between_members_as_percent_of_their_mean_size": 0.8}, "r²SCAN+rVV10 against HSE06": {"on_each_member's_sign": {"agree": 1, "disagree": 0, "too_close_to_tell": 1}, "on_each_pair's_order": {"agree": 1, "disagree": 0}, "mean_difference": -0.015, "mean_absolute_difference_as_percent_of_the_mean_size": 2.3, "mean_absolute_difference_in_changes_between_members_as_percent_of_their_mean_size": 2.3}, "RPBE against HSE06": {"on_each_member's_sign": {"agree": 1, "disagree": 0, "too_close_to_tell": 1}, "on_each_pair's_order": {"agree": 1, "disagree": 0}, "mean_difference": -0.07, "mean_absolute_difference_as_percent_of_the_mean_size": 10.6, "mean_absolute_difference_in_changes_between_members_as_percent_of_their_mean_size": 10.8}}}, {"quantity": "the reverse barrier, in eV", "methods_and_checks": ["Plane-wave PAW DFT, with waves that fade out about a cutoff of 510 eV and end at 561, the one k-point (¼, ¼, ¼) and 0.01 eV of Gaussian smearing. A learned potential proposed each route, and r²SCAN and HSE06 each relaxed its ends and its elastic band, unless a member's note says otherwise. The other hybrids are single points on HSE06's path, and the other functionals on r²SCAN's. Each member has its own lowest route, so the partner atoms can differ, as well as what the series changes. A route has a start and an end. Each is this route's own local minimum, with the reactants or the products side by side, and their lowest form can lie well under it. A site alone was relaxed once from the clean stack's structure, with no search for lower forms. Against 10 measured activation energies of H₂'s reaction with dangling bonds and of the H's loss, with zero-point terms, HSE06 was 0.35 eV off on average (16% of their size). That missed our marks, but beat predicting no change between like cases. The others' mean misses were: HISS 0.36 eV (17%), r²SCAN 0.39 eV (18%). At the Si and Ge of a channel, its barriers counted from H₂ in the gas were on average 0.33 eV too low (21%), and its energies to free an H atom 0.48 eV too high (18%). Some of the measured barriers count from H₂ dissolved in the oxide, which could move that first error by 0.1 eV (6%) either way. Those are all in Si, SiGe, SiC or SiO₂, and no other material's, passivant's or step's energy was checked. "], "members": [{"member": "H₂O", "note": "In HSE06 and r²SCAN the H that is given off ends bonded to O189, and not as a free atom. In HSE06 and r²SCAN the start lies under 0.03 eV below the top, and so is hardly a minimum.", "HSE06": 0.8, "HISS": 0.8, "LC-ωPBE": 0.51}, {"member": "NH₃", "note": "In r²SCAN the step between the relaxed ends differs from its name, as Ge93–N243 is bonded at both ends. In r²SCAN the H that is given off ends bonded to O206, and not as a free atom. The hybrids' values are single points on r²SCAN's path. In HSE06, HISS, LC-ωPBE, r²SCAN, r²SCAN+rVV10 and RPBE throughout the step a carrier stays in the stack's own bands, or on atoms further from the site, so the reacting atoms have another charge than the cell's, and the energies have no correction.", "HSE06": 1.68, "HISS": 1.7, "LC-ωPBE": 1.6, "r²SCAN": 1.67, "r²SCAN+rVV10": 1.67, "RPBE": 1.65}], "agreement": {"margin": 0.05, "all methods": {"on_each_member's_sign": {"agree": 2, "disagree": 0}, "on_each_pair's_order": {"agree": 1, "disagree": 0}}, "HISS against HSE06": {"on_each_member's_sign": {"agree": 2, "disagree": 0}, "on_each_pair's_order": {"agree": 1, "disagree": 0}, "mean_difference": 0.01, "mean_absolute_difference_as_percent_of_the_mean_size": 0.8, "mean_absolute_difference_in_changes_between_members_as_percent_of_their_mean_size": 2.3}, "LC-ωPBE against HSE06": {"on_each_member's_sign": {"agree": 2, "disagree": 0}, "on_each_pair's_order": {"agree": 1, "disagree": 0}, "mean_difference": -0.185, "mean_absolute_difference_as_percent_of_the_mean_size": 14.9, "mean_absolute_difference_in_changes_between_members_as_percent_of_their_mean_size": 23.9}}}, {"quantity": "the reaction energy, in eV", "methods_and_checks": ["Plane-wave PAW DFT, with waves that fade out about a cutoff of 510 eV and end at 561, the one k-point (¼, ¼, ¼) and 0.01 eV of Gaussian smearing. A learned potential proposed each route, and r²SCAN and HSE06 each relaxed its ends and its elastic band, unless a member's note says otherwise. The other hybrids are single points on HSE06's path, and the other functionals on r²SCAN's. Each member has its own lowest route, so the partner atoms can differ, as well as what the series changes. A route has a start and an end. Each is this route's own local minimum, with the reactants or the products side by side, and their lowest form can lie well under it. A site alone was relaxed once from the clean stack's structure, with no search for lower forms. Against 10 measured activation energies of H₂'s reaction with dangling bonds and of the H's loss, with zero-point terms, HSE06 was 0.35 eV off on average (16% of their size). That missed our marks, but beat predicting no change between like cases. The others' mean misses were: HISS 0.36 eV (17%), r²SCAN 0.39 eV (18%). At the Si and Ge of a channel, its barriers counted from H₂ in the gas were on average 0.33 eV too low (21%), and its energies to free an H atom 0.48 eV too high (18%). Some of the measured barriers count from H₂ dissolved in the oxide, which could move that first error by 0.1 eV (6%) either way. Those are all in Si, SiGe, SiC or SiO₂, and no other material's, passivant's or step's energy was checked. "], "members": [{"member": "H₂O", "note": "In HSE06 and r²SCAN the H that is given off ends bonded to O189, and not as a free atom. In HSE06 and r²SCAN the start lies under 0.03 eV below the top, and so is hardly a minimum.", "HSE06": -0.78, "HISS": -0.78, "LC-ωPBE": -0.49}, {"member": "NH₃", "note": "In r²SCAN the step between the relaxed ends differs from its name, as Ge93–N243 is bonded at both ends. In r²SCAN the H that is given off ends bonded to O206, and not as a free atom. The hybrids' values are single points on r²SCAN's path. In HSE06, HISS, LC-ωPBE, r²SCAN, r²SCAN+rVV10 and RPBE throughout the step a carrier stays in the stack's own bands, or on atoms further from the site, so the reacting atoms have another charge than the cell's, and the energies have no correction.", "HSE06": -0.37, "HISS": -0.33, "LC-ωPBE": -0.43, "r²SCAN": -0.37, "r²SCAN+rVV10": -0.39, "RPBE": -0.48}], "agreement": {"margin": 0.05, "all methods": {"on_each_member's_sign": {"agree": 2, "disagree": 0}, "on_each_pair's_order": {"agree": 1, "disagree": 0}}, "HISS against HSE06": {"on_each_member's_sign": {"agree": 2, "disagree": 0}, "on_each_pair's_order": {"agree": 1, "disagree": 0}, "mean_difference": 0.02, "mean_absolute_difference_as_percent_of_the_mean_size": 3.5, "mean_absolute_difference_in_changes_between_members_as_percent_of_their_mean_size": 9.8}, "LC-ωPBE against HSE06": {"on_each_member's_sign": {"agree": 2, "disagree": 0}, "on_each_pair's_order": {"agree": 1, "disagree": 0}, "mean_difference": 0.115, "mean_absolute_difference_as_percent_of_the_mean_size": 30.4, "mean_absolute_difference_in_changes_between_members_as_percent_of_their_mean_size": 85.4}}}]}